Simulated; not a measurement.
{"formula": "LaScNpO6", "space_group": "P-31c", "property": "orbital make-up of the electronic states", "method": {"name": "r²SCAN+U (U = 1 eV on Np), with Löwdin's projections of the states", "program": "dft", "known_error": "We haven't tested it with a U on an f shell, and without a U another choice of orbitals often changes a share by 10 to 60% of itself, and typically moves a centre by 0.1 eV, or by 0.3 for an early metal's d and 0.7 for a metal's p."}, "notes": ["The DFT code projects the states on free atoms' orbitals, made orthogonal by Löwdin's method, and our own script averages over energy, so counts and shares are approximate.", "A shell's centre is the mean energy of the middle 80% of its filled states, over all its element's atoms, and its marks are the means around their 10% and 90% points. Its count includes its share of the bonds, so a formally empty shell has one too.", "What a shell has below the lowest energy that is counted, as in the 2s bands of N, O and F, is left out, so its count can be short.", "Energies are from the valence-band top, and states are counted down to −12 eV. A shell may have gaps between its marks, so its centre is a mean and needn't be a level. Weight in a distant band can pull a mark far out, and the centre too.", "The U lowers the filled states of the shell that it acts on and raises the empty ones, so these figures depend on its size.", "In reality the 5f states of Np are much changed by spin–orbit coupling and by correlation, which are left out, so their figures are only a rough guide.", "The shares of the highest filled and the lowest empty state are means over any states that are degenerate with them. Those within 0.3 eV can differ, since a flatter band nearby can outweigh that state.", "The rest of the states lies in shells that aren't named, such as most elements' outer s, or in no orbital, as between the atoms. Most metals' empty p shells aren't projected on, so their neighbours' counts and shares take in part of that weight.", "The d shells of La, Sc and Np are wide enough to take in part of the neighbours' states, so their weight in the filled states can be too high.", "The f shell of La is empty in the free atom, so its count is mixed in from other states, and its weight in the filled states depends much on the projection.", "The remaining notes are on the crystal's structure and ground state.", "The ground state's moments on neptunium are the spins alone, without the orbital moments that spin–orbit coupling brings. The real moments on neptunium, and their order, may be quite different, or they may vanish.", "With spin–orbit coupling a gap in r²SCAN+U is usually too narrow, so it needn't be nearer the real one than the gap without.", "r²SCAN+U can choose the wrong magnetic order, or give one to a crystal that really has none."], "caution": "The crystal's structure or ground state is in some doubt; see the notes after the results.", "values": {"filled_shells": {"La 5d": {"electrons_per_atom": 1.0, "centre_eV": -2.66, "lower_mark_eV": -3.7, "upper_mark_eV": -1.0}, "La 4f": {"electrons_per_atom": 0.2, "centre_eV": -1.69, "lower_mark_eV": -3.1, "upper_mark_eV": -0.6}, "Sc 3d": {"electrons_per_atom": 1.1, "centre_eV": -2.47, "lower_mark_eV": -3.6, "upper_mark_eV": -1.1}, "Np 6d": {"electrons_per_atom": 1.6, "centre_eV": -3.29, "lower_mark_eV": -3.8, "upper_mark_eV": -2.1}, "Np 5f": {"electrons_per_atom": 3.5, "centre_eV": -1.42, "lower_mark_eV": -2.8, "upper_mark_eV": -0.2}, "O 2p": {"electrons_per_atom": 4.7, "centre_eV": -2.11, "lower_mark_eV": -3.6, "upper_mark_eV": -0.7}}, "shares_within_0.3_eV_of_the_valence_band_top_percent": {"Np 5f": 72, "O 2p": 26, "the rest": 2}, "shares_within_0.3_eV_of_the_conduction_band_bottom_percent": {"Np 5f": 84, "O 2p": 10, "Sc 3d": 2, "La 5d": 1, "La 4f": 1, "the rest": 1}, "shares_of_the_highest_filled_state_percent": {"O 2p": 62, "Np 5f": 34, "the rest": 3}, "shares_of_the_lowest_empty_state_percent": {"Np 5f": 81, "O 2p": 9, "Sc 3d": 4, "La 5d": 2, "La 4f": 1, "the rest": 3}, "other_spins_edge_below_the_valence_band_top_eV": 0.17, "other_spins_edge_above_the_conduction_band_bottom_eV": 0.13, "top_and_bottom_have_opposite_spins": false}, "structure": {"cell": {"a": 5.547, "c": 10.132}, "sites": [["La", "2b", 0, 0, 0], ["Sc", "2c", "1/3", "2/3", 0.25], ["Np", "2d", "2/3", "1/3", 0.25], ["O", "12i", 0.0066, 0.3645, 0.6416]], "relaxed_in": "r²SCAN+U (U = 1 eV on Np)", "starting_structure": "a calculated one from the Alexandria database"}, "ground_state": {"method": "r²SCAN+U", "program": "dft", "energy_above_hull_meV_per_atom": 17, "magnetic_order": "ferromagnetic", "kind_of_order_is_decided_in_this_method": false}, "notes_on_the_results": {"notes": ["The remaining notes are on the crystal's structure and ground state.", "The magnetic order is undecided, since the lowest states are too close to rank with confidence.", "The gap depends on the order: in r²SCAN+U and on the same k-points, another state, with opposed spins and no net moment, has a gap that is 0.10 eV wider.", "The electrons with a U may settle in several states, and this is the lowest that a search found in this cell."]}, "run_times": {"this_property": ["r²SCAN+U single point with density of states (18 atoms, 75 k-points, 864-point k-mesh for the density of states, spin-polarised): 26 s on 16 vCPUs (AMD EPYC)."]}}